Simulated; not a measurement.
{"formula": "Rh2ZrIn", "space_group": "Fm-3m", "property": "magnetic ground state among collinear orders", "method": {"name": "r²SCAN", "program": "dft", "known_error": "On metals with no moment on V to Ni or in an f shell in our tests, it told rightly whether a magnet has a net moment or is an antiferromagnet in 4 of 7, gave moments to 7 of 18 that have no magnetic order, and made weak magnets' moments several times too large. Its competing phases and elements may have used any of our builds. Put on one zero, their energies agreed within 0.13 meV per atom in nine of ten, but about one magnetic run in fifty ended in another state."}, "notes": ["The moments are spins alone, and a site's is that within a sphere whose radius is about 0.4 of its atom's shortest bond.", "The polarisation is averaged over about 0.1 eV."], "caution": "Some of these results are doubtful; see the notes after them.", "values": {"magnetic_order": "ferromagnetic", "kind_of_order_is_decided_in_this_method": false, "net_moment_μB_per_formula_unit": 0.42, "magnetisation_T": 0.073, "site_moments_μB": {"Rh": 0.2}, "spin_polarisation_at_fermi_level_percent": 13, "list_of_orders": [{"order": "parallel spins", "energy_meV_per_magnetic_atom": 0}, {"order": "no moments", "energy_meV_per_magnetic_atom": 2.9}]}, "structure": {"cell": {"a": 6.471}, "sites": [["Rh", "8c", 0.25, 0.25, 0.25], ["Zr", "4a", 0, 0, 0], ["In", "4b", 0.5, 0.5, 0.5]], "relaxed_in": "r²SCAN", "starting_structure": "a calculated one from the Open Quantum Materials Database"}, "ground_state": {"method": "r²SCAN", "program": "dft", "energy_above_hull_meV_per_atom": 25}, "notes_on_the_results": {"notes": ["By their coarse meshes of k-points, the list's energies can be several meV off.", "The crystal lies 25 meV per atom above another structure of this formula, one from OQMD in space group I4/mmm.", "The magnetic order is undecided, since the lowest states are too close to rank with confidence. One of them has no moments, and the values are for another. DFT often gives a metal weak moments that the real one lacks, so this one's may not be real.", "This is the lowest state found from seven collinear starts. The list's distances and energies, per Rh, are from rougher runs with fewer k-points, on the structure relaxed from parallel spins. With the two compared states relaxed and with the full k-points, the best other state lies 2.6 meV per Rh higher."]}}